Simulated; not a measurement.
{"formula": "CaBe2P2", "space_group": "P-3m1", "property": "Bader charges", "method": {"name": "r²SCAN, with Bader's analysis of the density", "program": "our DFT code", "known_error": "In our tests on over 100 crystals, our DFT code's and VASP's mean charges of an element differed by 0.01 e in the median, and by about 0.3 e at most, in perchlorates, where our DFT code's match a calculation with all the electrons."}, "notes": ["A Bader charge is not an oxidation state: in a salt it's usually smaller, and in an alloy it also counts how the atoms share the space.", "Our own script averages the atoms' charges, and gives any maximum of the density on a bond between two like atoms of a non-metal or metalloid to those atoms."], "structure": {"cell": {"a": 3.742, "c": 6.604}, "sites": [["Ca", "1a", 0, 0, 0], ["Be", "2d", "1/3", "2/3", 0.3777], ["P", "2d", "1/3", "2/3", 0.7158]], "relaxed_in": "r²SCAN", "starting_structure": "a calculated one from the Materials Project"}, "values": {"mean_charges_e": {"Ca": 1.42, "Be": 1.61, "P": -2.32}, "mean_basin_volumes_Å3": {"Ca": 12.9, "Be": 2.4, "P": 31.2}}, "ground_state": {"method": "r²SCAN", "program": "our DFT code", "energy_above_hull_meV_per_atom": 0, "magnetic_order": "none"}, "notes_on_the_results": {"notes": ["The remaining notes are on the crystal's structure and ground state.", "At its size, the gap in r²SCAN is typically 20 to 40% too narrow, by our tests, and can be under half the real one."]}, "run_times": {"this_property": ["Our DFT code, r²SCAN single point with Bader charges (5 atoms, 576 k-points): 6 s on 4 vCPUs (AMD EPYC)."]}}